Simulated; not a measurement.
{"formula": "BaAu5", "space_group": "P6/mmm", "property": "pair of antisites", "of": {"defect": "Au and Ba on each other's sites", "charge": 0}, "method": {"name": "r²SCAN supercell, relaxed in a fixed cell", "program": "dft", "known_error": "It wasn't checked against measurement; in our tests larger cells changed it by up to 0.52 eV, and may change it by more where the two atoms aren't neighbours or leave their sites."}, "notes": ["An element's sites are numbered in the order in which the structure lists them.", "The values leave out spin–orbit coupling."], "structure": {"cell": {"a": 5.829, "c": 4.538}, "sites": [["Ba", "1a", 0, 0, 0], ["Au", "2c", "1/3", "2/3", 0], ["Au", "3g", 0.5, 0, 0.5]], "relaxed_in": "r²SCAN", "starting_structure": "a measured one from the Crystallography Open Database"}, "values": {"energy_to_exchange_two_nearby_atoms_eV": null}, "ground_state": {"method": "r²SCAN", "program": "dft", "energy_above_hull_meV_per_atom": 0, "magnetic_order": "none"}, "notes_on_the_results": {"notes": ["Its energy isn't settled. A pair that lies 0.70 eV above the cheapest fails a check. One Ba lies 7.4 Å away, about as far as the supercell reaches, yet its bond to one Au, which is 4.5 Å from the defect, goes from 3.69 to 3.97 Å. So the distortion may be that of the defect and its copies together, and a lone one's may differ. In a supercell of 54 atoms that repeats every 10.1 Å, the calculation gave 2.40 eV for the exchange of Au1–Ba (3.37 Å). A lone swap's energy in this crystal may be very different, so nothing here counts as a value. A learned potential (PET-OMat) gave DFT its first guess. Au2–Ba (3.69 Å) doesn't count, since on relaxing one of the two atoms goes back to its own site. But the exchange of Au2–Ba (3.69 Å) then leaves another defect, with an atom of Au 2.8 Å from the nearest Au site. That takes only about 1.7 eV, on the relaxation's k-points and with no further check, so the crystal may disorder more easily than its swap suggests."]}, "run_times": {"this_property": ["The learned potential PET-OMat, relaxations of a supercell with an antisite pair, 2 runs (54 atoms): 32 s (1 defect position) and 62 s (2 defect positions) on 16 vCPUs (AMD EPYC).", "r²SCAN relaxation in a fixed cell, 5 runs (54 atoms, 18 k-points): from 43 s (4 steps) to 3.5 min (17 steps) on 16 vCPUs (AMD EPYC), summing to 7.3 min.", "r²SCAN single point, 2 runs (6 atoms): 10 s (1,620 k-points) and 12 s (162 k-points) on 4 vCPUs.", "r²SCAN single point, 2 runs (54 atoms, 180 k-points): 2.9 to 3.7 min each on 16 vCPUs (AMD EPYC).", "Together these used 4.2 vCPU-hours.", "Its runs, timed or not, include those on the perfect crystal."]}}